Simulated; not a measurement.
{"formula": "CuMn2(PO4)2", "space_group": "P-1", "property": "magnetic ground state among collinear orders", "method": {"name": "r²SCAN+U (U = 1.7 eV on Mn)", "program": "dft", "known_error": "On oxides and halides with a U in our tests, it told rightly whether a magnet has a net moment or is an antiferromagnet in 158 of 184, missed measured ordered moments by 0.3 μB on average, and gave an order to 10 of 11 that really have none. Its competing phases and elements may have used one too. Put on one zero, their energies agreed within 0.13 meV per atom in nine of ten, but about one magnetic run in fifty ended in another state."}, "notes": ["The moments are spins alone, and a site's is that within a sphere whose radius is about 0.4 of its atom's shortest bond.", "A label such as O2 counts that element's sites, in the structure's order."], "caution": "Some of these results are doubtful; see the notes after them.", "structure": {"cell": {"a": 4.818, "b": 5.439, "c": 6.585, "alpha": 72.63, "beta": 86.68, "gamma": 69.2}, "sites": [["Cu", "1a", 0, 0, 0], ["Mn", "2i", 0.2891, 0.2633, 0.3064], ["P", "2i", 0.3663, 0.3369, 0.7805], ["O", "2i", 0.1721, 0.6328, 0.6696], ["O", "2i", 0.235, 0.2222, -0.0057], ["O", "2i", 0.3217, 0.6637, 0.1668], ["O", "2i", 0.3936, 0.1478, 0.6409]], "relaxed_in": "r²SCAN+U (U = 1.7 eV on Mn)", "starting_structure": "a calculated one from the Open Quantum Materials Database"}, "values": {"magnetic_order": "ferrimagnetic", "kind_of_order_is_decided_in_this_method": true, "net_moment_μB_per_formula_unit": 9.0, "magnetisation_T": 0.68, "site_moments_μB": {"Cu": -0.66, "Mn": 4.19, "O2": -0.03, "O3": -0.04, "O4": 0.04}, "list_of_orders": [{"order": "the ground state's order (spins opposed in none of the Mn–Mn pairs at 3.30 Å, all of the Cu–Mn pairs at 3.39 Å, all at 3.68 Å and all at 3.94 Å)", "energy_meV_per_magnetic_atom": -26}, {"order": "spins opposed in all of the Mn–Mn pairs at 3.30 Å, all of the Cu–Mn pairs at 3.39 Å, all at 3.68 Å and all at 3.94 Å", "energy_meV_per_magnetic_atom": -25}, {"order": "spins opposed in none of the Mn–Mn pairs at 3.30 Å, all of the Cu–Mn pairs at 3.39 Å, all at 3.68 Å and none at 3.94 Å", "energy_meV_per_magnetic_atom": -20}, {"order": "parallel spins", "energy_meV_per_magnetic_atom": 0}]}, "ground_state": {"method": "r²SCAN+U", "program": "dft", "energy_above_hull_meV_per_atom": 0}, "notes_on_the_results": {"notes": ["By their coarse meshes of k-points, the list's energies can be several meV off.", "Spins are parallel out to 3.31 Å, and opposed in all of the Cu–Mn pairs at 3.40 Å and in all at 3.69 Å.", "This is the lowest state found from 24 collinear starts. The list's distances and energies, per Cu or Mn atom, are from rougher runs with fewer k-points, on the structure relaxed from parallel spins. With the two compared states relaxed and with the full k-points, this state lies 28 meV per Cu or Mn atom below parallel spins. The list leaves out further states, from −19.5 up.", "The crystal has moments on Cu, which has no U, and in our tests on such compounds the gap in r²SCAN+U was typically a third of HSE06's."]}}